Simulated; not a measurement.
{"formula": "Ca5Ge3O11", "space_group": "P-1", "property": "surface energy and band edges", "of": {"face": "(0 1 0)", "termination": "2 O (out of GeO2), with Ca at 0.18 Å, Ge (out of GeO2) at 1.01 Å and O at 1.46 Å beneath it as cut"}, "method": {"name": "r²SCAN on a slab, with HSE06 for the band edges that are marked so", "program": "dft", "known_error": "In our tests on ten faces, ionisation energies were on average 0.4 eV off in HSE06 and 0.8 in r²SCAN, and up to 1.1 and 1.7 too low (MgO), and seven faces' affinities 0.3 and 0.4 eV off on average, and up to 0.9 and 1.2; the surface energy is untested."}, "notes": ["The band edges are the crystal's own, and leave out the face's states in the gap.", "The cut isn't flat, but goes round some atoms.", "The cut breaks 18.3 Ca–O (2.37 to 2.54 Å) bonds per nm², for the two new faces together.", "The slab is bare and stoichiometric. A learned potential (PET-OMat) chose its cut and starting positions, from which r²SCAN relaxed it, with its middle held. A reconstruction may have been missed.", "The remaining notes are on the crystal's structure and ground state.", "The gap in r²SCAN is typically 20 to 30% too narrow, by our tests."], "structure": {"cell": {"a": 6.96, "b": 6.981, "c": 11.019, "alpha": 85.45, "beta": 84.47, "gamma": 77.53}, "sites": [["Ca", "2i", 0.0032, 0.0325, 0.2431], ["Ca", "2i", 0.0747, 0.4506, 0.7536], ["Ca", "2i", 0.2887, 0.7009, 0.0044], ["Ca", "2i", 0.318, 0.6743, 0.4931], ["Ca", "2i", 0.4596, 0.0947, 0.7681], ["Ge", "2i", 0.1939, 0.1828, 0.4636], ["Ge", "2i", 0.2059, 0.2142, 0.0159], ["Ge", "2i", 0.4542, 0.4263, 0.2675], ["O", "2i", 0.0107, 0.6859, 0.8946], ["O", "2i", 0.0251, 0.7118, 0.6051], ["O", "2i", 0.1319, 0.1533, 0.8766], ["O", "2i", 0.1645, 0.1579, 0.621], ["O", "2i", 0.248, 0.5779, 0.2117], ["O", "2i", 0.2834, 0.9664, 0.3873], ["O", "2i", 0.2924, 0.9941, 0.1025], ["O", "2i", 0.3658, 0.3414, 0.4237], ["O", "2i", 0.3742, 0.3612, 0.9633], ["O", "2i", 0.3991, 0.7788, 0.7956], ["O", "2i", 0.4085, 0.4274, 0.6696]], "relaxed_in": "r²SCAN", "starting_structure": "a measured one from the Crystallography Open Database", "slab": {"atoms": 114, "thickness_A": 20.4, "surface_cell": {"a": 6.96, "b": 11.02, "gamma": 95.5}}}, "values": {"surface_energy_J_per_m2": 0.83, "ionisation_energy_eV": 5.9, "electron_affinity_eV": 1.79, "ionisation_energy_hse06_eV": 6.66, "electron_affinity_hse06_eV": 1.47, "gap_at_face_eV": 3.79, "filled_surface_states_above_valence_top_eV": 0.19, "empty_surface_states_below_conduction_bottom_eV": 0.13, "tensile_surface_stress_averaged_over_directions_N_per_m": 0.6, "outer_atoms_move_out_from_slab_middle_A": {"O": {"least": -0.15, "greatest": -0.03}}}, "ground_state": {"method": "r²SCAN", "program": "dft", "energy_above_hull_meV_per_atom": 10, "magnetic_order": "none"}, "run_times": {"this_property": ["The learned potential PET-OMat, first guess at the structure, which DFT may not use (38 atoms): 17 s on 4 vCPUs (AMD EPYC).", "The learned potential PET-OMat, screening and relaxations of candidate slabs, 4 runs (at most 128 atoms): from 3.8 min (1 face) to 21 min (14 faces) on 16 vCPUs (AMD EPYC), summing to 35 min.", "r²SCAN relaxation in a fixed cell, 6 runs (cell with vacuum): from 40 s (76 atoms, 6 k-points, 6 steps) to 72 s (114 atoms, 6 k-points, 7 steps) on 16 vCPUs (AMD EPYC), summing to 5.9 min.", "r²SCAN single point, 12 runs: from 8 s (38 atoms, 24 k-points) to 51 s (76 atoms, 9 k-points, cell with vacuum) on 16 vCPUs, summing to 5.1 min.", "r²SCAN single point (38 atoms, 4 k-points, cell with vacuum): 22 s on 4 vCPUs (AMD EPYC).", "r²SCAN single point with band energies, 4 runs: from 10 s (38 atoms, 18 k-points, bands at 1 k-point) to 2.0 min (114 atoms, 6 k-points, bands at 17 k-points, cell with vacuum) on 16 vCPUs (AMD EPYC), summing to 5.5 min.", "r²SCAN single point with band energies (38 atoms, 12 k-points, bands at 1 k-point): 15 s on 4 vCPUs (AMD EPYC).", "HSE06 single point with band energies (38 atoms, 12 k-points, bands at 2 k-points): 48 s on 16 vCPUs (AMD EPYC).", "HSE06 single point, 2 runs (76 atoms, 4 k-points, cell with vacuum): 32 to 33 min each on 32 vCPUs (AMD EPYC).", "HSE06 single point (38 atoms, 4 k-points, cell with vacuum): 13 min on 16 vCPUs (Intel Xeon).", "Together these used 52 vCPU-hours.", "These runs were for 3 cuts of its faces together."]}}